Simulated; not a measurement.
{"material": "amorphous Be₀.₈Ca₀.₂O₁ on 4H-SiC", "family": "amorphous insulators on GaN and silicon carbide", "design": {"channel": "4H-SiC", "host": "Be", "guest": "Ca", "share": 0.2, "nitrogen": 0}, "what": "one periodic stack of amorphous Be₀.₈Ca₀.₂O₁ and 4H-SiC(0001), with two interfaces", "formula": "Be52Ca13C120H24O77Si120", "method": "Quenched from the melt with the learned potential PET-MAD, and partly relaxed in r²SCAN with the channel's inner planes held. The barriers use this stack's line-up, HSE06 edges for the channel, and dielectric-dependent PBE0 edges for the vibrating glass. The channel is two mirrored halves, whose backs are capped with hydrogen and face each other across a gap.", "check_against_measurements": {"summary": "Barriers for holes were compared with 18 photoemission values from three groups, mostly of simple oxides on GaN. A change of insulator within one group's values was 0.63 eV off, against 1.03 eV for predicting no change, but among the metal oxides alone it was hardly better than predicting no change. Barriers for electrons failed the same check (1.6 eV off, no better than no change), and oxynitrides, the interface's own dipole and the other properties are unchecked.", "properties": {"barrier for holes": {"bar": "missed, with an error in a change of 0.63 eV, where 0.5 was allowed and predicting no change gives 1.03", "least_change_taken_as_resolved": "0.65 eV"}}, "failed": {"barrier for electrons": "an error in a change of 1.63 eV, against a bar of 0.50 and 1.60 for predicting no change"}}, "known_limit": "Against 12 measured cases on GaN and SiC, ten of this method's conduction edges were within about 0.8 eV, as often high as low. MgO's was about 3 eV too low, and that of an oxide of Al and Ti 1.5 eV too high. So a change in the barrier for electrons between insulators was no better than predicting none.", "caveats": ["By our own rule, a cell is partly crystallised if its cations' strongest Bragg peak is over half a perfect crystal's. Glassy ones have 0.15 to 0.4 of it, and some lie between.", "The hybrid's gaps of these glasses can miss those of real films by about 2 eV either way. Silica's is 9.9 eV against a measured 8.9 (Afanas'ev and Stesmans, 2000), and MgO's barriers on GaN are 2.3 eV for holes and 0.1 for electrons, against a measured 1.2 and 2.8 (Supardan and colleagues, 2019)."], "quench_ps": 14.1, "partly_crystallised": false, "strongest_bragg_peak_of_the_cations": 0.166, "barriers_ev": {"electrons": 1.503, "holes": 2.488}, "r2scan_gap_at_one_k_point_ev": 2.94, "largest_force_left_ev_angstrom": 0.087, "structure_from_learned_potential": {"lattice_angstrom": [[9.228, 5.328, 0.0], [-9.228, 5.328, 0.0], [0.0, 0.0, 44.333]], "sites_fractional": [["Si", 0.0055, 0.5151, 0.6189], ["Si", 0.179, 0.8405, 0.6192], ["Si", 0.0041, 0.0055, 0.62], ["Si", 0.167, 0.3336, 0.6185], ["Si", 0.3346, 0.6695, 0.6169], ["Si", 0.3344, 0.1682, 0.617], ["Si", 0.5063, 0.5067, 0.619], ["Si", 0.6697, 0.8362, 0.6172], ["Si", 0.506, 0.008, 0.6171], ["Si", 0.6688, 0.3364, 0.6182], ["Si", 0.8357, 0.6704, 0.6176], ["Si", 0.835, 0.1721, 0.6164], ["C", 0.1705, 0.673, 0.603], ["C", 0.3382, 0.0047, 0.6031], ["C", 0.1682, 0.1692, 0.6036], ["C", 0.3361, 0.501, 0.6049], ["C", 0.5031, 0.8379, 0.6041], ["C", 0.5022, 0.3375, 0.6047], ["C", 0.6703, 0.6701, 0.6031], ["C", 0.8375, 0.0045, 0.6043], ["C", 0.6704, 0.1719, 0.6026], ["C", 0.8354, 0.5038, 0.6043], ["C", 0.0064, 0.838, 0.606], ["C", 0.0039, 0.3427, 0.6051], ["Si", 0.1668, 0.6677, 0.5611], ["Si", 0.3337, 0.0003, 0.561], ["Si", 0.1666, 0.1668, 0.5613], ["Si", 0.3338, 0.4996, 0.5617], ["Si", 0.5005, 0.8342, 0.5613], ["Si", 0.5003, 0.3342, 0.5616], ["Si", 0.6671, 0.6668, 0.561], ["Si", 0.8343, 0.0006, 0.5615], ["Si", 0.667, 0.1675, 0.5607], ["Si", 0.8337, 0.5004, 0.5615], ["Si", 0.0015, 0.8344, 0.5622], ["Si", 0.0009, 0.3356, 0.5617], ["C", 0.1667, 0.5, 0.5473], ["C", 0.3333, 0.8333, 0.5473], ["C", 0.1667, 1.0, 0.5473], ["C", 0.3333, 0.3333, 0.5473], ["C", 0.5, 0.6667, 0.5473], ["C", 0.5, 0.1667, 0.5473], ["C", 0.6667, 0.5, 0.5473], ["C", 0.8333, 0.8333, 0.5473], ["C", 0.6667, 1.0, 0.5473], ["C", 0.8333, 0.3333, 0.5473], ["C", 0.0, 0.6667, 0.5473], ["C", 0.0, 0.1667, 0.5473], ["Si", 0.1667, 0.5, 0.5046], ["Si", 0.3333, 0.8333, 0.5046], ["Si", 0.1667, 1.0, 0.5046], ["Si", 0.3333, 0.3333, 0.5046], ["Si", 0.5, 0.6667, 0.5046], ["Si", 0.5, 0.1667, 0.5046], ["Si", 0.6667, 0.5, 0.5046], ["Si", 0.8333, 0.8333, 0.5046], ["Si", 0.6667, 1.0, 0.5046], ["Si", 0.8333, 0.3333, 0.5046], ["Si", 0.0, 0.6667, 0.5046], ["Si", 0.0, 0.1667, 0.5046], ["C", 0.1667, 0.6667, 0.4903], ["C", 0.3333, 0.0, 0.4903], ["C", 0.1667, 0.1667, 0.4903], ["C", 0.3333, 0.5, 0.4903], ["C", 0.5, 0.8333, 0.4903], ["C", 0.5, 0.3333, 0.4903], ["C", 0.6667, 0.6667, 0.4903], ["C", 0.8333, 0.0, 0.4903], ["C", 0.6667, 0.1667, 0.4903], ["C", 0.8333, 0.5, 0.4903], ["C", 0.0, 0.8333, 0.4903], ["C", 0.0, 0.3333, 0.4903], ["Si", 0.1667, 0.6667, 0.4477], ["Si", 0.3333, 0.0, 0.4477], ["Si", 0.1667, 0.1667, 0.4477], ["Si", 0.3333, 0.5, 0.4477], ["Si", 0.5, 0.8333, 0.4477], ["Si", 0.5, 0.3333, 0.4477], ["Si", 0.6667, 0.6667, 0.4477], ["Si", 0.8333, 0.0, 0.4477], ["Si", 0.6667, 0.1667, 0.4477], ["Si", 0.8333, 0.5, 0.4477], ["Si", 0.0, 0.8333, 0.4477], ["Si", 0.0, 0.3333, 0.4477], ["C", 1.0, 0.5, 0.4337], ["C", 0.1667, 0.8333, 0.4337], ["C", 0.0, 0.0, 0.4337], ["C", 0.1667, 0.3333, 0.4337], ["C", 0.3333, 0.6667, 0.4337], ["C", 0.3333, 0.1667, 0.4337], ["C", 0.5, 0.5, 0.4337], ["C", 0.6667, 0.8333, 0.4337], ["C", 0.5, 1.0, 0.4337], ["C", 0.6667, 0.3333, 0.4337], ["C", 0.8333, 0.6667, 0.4337], ["C", 0.8333, 0.1667, 0.4337], ["Si", 1.0, 0.5, 0.391], ["Si", 0.1667, 0.8333, 0.391], ["Si", 0.0, 0.0, 0.391], ["Si", 0.1667, 0.3333, 0.391], ["Si", 0.3333, 0.6667, 0.391], ["Si", 0.3333, 0.1667, 0.391], ["Si", 0.5, 0.5, 0.391], ["Si", 0.6667, 0.8333, 0.391], ["Si", 0.5, 1.0, 0.391], ["Si", 0.6667, 0.3333, 0.391], ["Si", 0.8333, 0.6667, 0.391], ["Si", 0.8333, 0.1667, 0.391], ["C", 0.1667, 0.6667, 0.3767], ["C", 0.3333, 0.0, 0.3767], ["C", 0.1667, 0.1667, 0.3767], ["C", 0.3333, 0.5, 0.3767], ["C", 0.5, 0.8333, 0.3767], ["C", 0.5, 0.3333, 0.3767], ["C", 0.6667, 0.6667, 0.3767], ["C", 0.8333, 0.0, 0.3767], ["C", 0.6667, 0.1667, 0.3767], ["C", 0.8333, 0.5, 0.3767], ["C", 0.0, 0.8333, 0.3767], ["C", 0.0, 0.3333, 0.3767], ["H", 0.1667, 0.6667, 0.3526], ["H", 0.3333, 0.0, 0.3526], ["H", 0.1667, 0.1667, 0.3526], ["H", 0.3333, 0.5, 0.3526], ["H", 0.5, 0.8333, 0.3526], ["H", 0.5, 0.3333, 0.3526], ["H", 0.6667, 0.6667, 0.3526], ["H", 0.8333, 0.0, 0.3526], ["H", 0.6667, 0.1667, 0.3526], ["H", 0.8333, 0.5, 0.3526], ["H", 0.0, 0.8333, 0.3526], ["H", 0.0, 0.3333, 0.3526], ["Si", 0.9987, 0.5019, 0.0013], ["Si", 0.1614, 0.8349, 0.9995], ["Si", 0.0014, 0.005, 0.0001], ["Si", 0.1666, 0.3332, 0.9988], ["Si", 0.3272, 0.667, 0.0024], ["Si", 0.3284, 0.1687, 0.9979], ["Si", 0.5078, 0.5039, 0.9978], ["Si", 0.6572, 0.8299, 0.0017], ["Si", 0.5003, 0.9994, 0.9999], ["Si", 0.6692, 0.3385, 0.9992], ["Si", 0.8346, 0.679, 0.0], ["Si", 0.8306, 0.1717, 0.0006], ["C", 0.1623, 0.6683, 0.0151], ["C", 0.333, 0.0019, 0.0123], ["C", 0.1659, 0.1694, 0.0148], ["C", 0.3359, 0.5011, 0.0124], ["C", 0.4948, 0.8336, 0.0158], ["C", 0.4996, 0.3343, 0.0124], ["C", 0.6657, 0.6683, 0.015], ["C", 0.8294, 0.0012, 0.0127], ["C", 0.6637, 0.1695, 0.0143], ["C", 0.8331, 0.5065, 0.0135], ["C", 0.9997, 0.8388, 0.0152], ["C", 1.0, 0.3348, 0.0142], ["Si", 0.1656, 0.6672, 0.0573], ["Si", 0.3333, 0.0006, 0.056], ["Si", 0.1667, 0.1671, 0.0568], ["Si", 0.3342, 0.4996, 0.0561], ["Si", 0.4991, 0.8335, 0.0576], ["Si", 0.4997, 0.3334, 0.0559], ["Si", 0.6663, 0.6664, 0.0571], ["Si", 0.833, 0.0003, 0.0564], ["Si", 0.6657, 0.1673, 0.0568], ["Si", 0.8332, 0.5014, 0.0566], ["Si", 0.0, 0.8342, 0.0571], ["Si", 0.0002, 0.3332, 0.0568], ["C", 0.1667, 0.5, 0.0709], ["C", 0.3333, 0.8333, 0.0709], ["C", 0.1667, 1.0, 0.0709], ["C", 0.3333, 0.3333, 0.0709], ["C", 0.5, 0.6667, 0.0709], ["C", 0.5, 0.1667, 0.0709], ["C", 0.6667, 0.5, 0.0709], ["C", 0.8333, 0.8333, 0.0709], ["C", 0.6667, 1.0, 0.0709], ["C", 0.8333, 0.3333, 0.0709], ["C", 0.0, 0.6667, 0.0709], ["C", 0.0, 0.1667, 0.0709], ["Si", 0.1667, 0.5, 0.1136], ["Si", 0.3333, 0.8333, 0.1136], ["Si", 0.1667, 1.0, 0.1136], ["Si", 0.3333, 0.3333, 0.1136], ["Si", 0.5, 0.6667, 0.1136], ["Si", 0.5, 0.1667, 0.1136], ["Si", 0.6667, 0.5, 0.1136], ["Si", 0.8333, 0.8333, 0.1136], ["Si", 0.6667, 1.0, 0.1136], ["Si", 0.8333, 0.3333, 0.1136], ["Si", 0.0, 0.6667, 0.1136], ["Si", 0.0, 0.1667, 0.1136], ["C", 0.1667, 0.6667, 0.1278], ["C", 0.3333, 0.0, 0.1278], ["C", 0.1667, 0.1667, 0.1278], ["C", 0.3333, 0.5, 0.1278], ["C", 0.5, 0.8333, 0.1278], ["C", 0.5, 0.3333, 0.1278], ["C", 0.6667, 0.6667, 0.1278], ["C", 0.8333, 0.0, 0.1278], ["C", 0.6667, 0.1667, 0.1278], ["C", 0.8333, 0.5, 0.1278], ["C", 0.0, 0.8333, 0.1278], ["C", 0.0, 0.3333, 0.1278], ["Si", 0.1667, 0.6667, 0.1704], ["Si", 0.3333, 0.0, 0.1704], ["Si", 0.1667, 0.1667, 0.1704], ["Si", 0.3333, 0.5, 0.1704], ["Si", 0.5, 0.8333, 0.1704], ["Si", 0.5, 0.3333, 0.1704], ["Si", 0.6667, 0.6667, 0.1704], ["Si", 0.8333, 0.0, 0.1704], ["Si", 0.6667, 0.1667, 0.1704], ["Si", 0.8333, 0.5, 0.1704], ["Si", 0.0, 0.8333, 0.1704], ["Si", 0.0, 0.3333, 0.1704], ["C", 1.0, 0.5, 0.1845], ["C", 0.1667, 0.8333, 0.1845], ["C", 0.0, 0.0, 0.1845], ["C", 0.1667, 0.3333, 0.1845], ["C", 0.3333, 0.6667, 0.1845], ["C", 0.3333, 0.1667, 0.1845], ["C", 0.5, 0.5, 0.1845], ["C", 0.6667, 0.8333, 0.1845], ["C", 0.5, 1.0, 0.1845], ["C", 0.6667, 0.3333, 0.1845], ["C", 0.8333, 0.6667, 0.1845], ["C", 0.8333, 0.1667, 0.1845], ["Si", 1.0, 0.5, 0.2272], ["Si", 0.1667, 0.8333, 0.2272], ["Si", 0.0, 0.0, 0.2272], ["Si", 0.1667, 0.3333, 0.2272], ["Si", 0.3333, 0.6667, 0.2272], ["Si", 0.3333, 0.1667, 0.2272], ["Si", 0.5, 0.5, 0.2272], ["Si", 0.6667, 0.8333, 0.2272], ["Si", 0.5, 1.0, 0.2272], ["Si", 0.6667, 0.3333, 0.2272], ["Si", 0.8333, 0.6667, 0.2272], ["Si", 0.8333, 0.1667, 0.2272], ["C", 0.1667, 0.6667, 0.2414], ["C", 0.3333, 0.0, 0.2414], ["C", 0.1667, 0.1667, 0.2414], ["C", 0.3333, 0.5, 0.2414], ["C", 0.5, 0.8333, 0.2414], ["C", 0.5, 0.3333, 0.2414], ["C", 0.6667, 0.6667, 0.2414], ["C", 0.8333, 0.0, 0.2414], ["C", 0.6667, 0.1667, 0.2414], ["C", 0.8333, 0.5, 0.2414], ["C", 0.0, 0.8333, 0.2414], ["C", 0.0, 0.3333, 0.2414], ["H", 0.1667, 0.6667, 0.2655], ["H", 0.3333, 0.0, 0.2655], ["H", 0.1667, 0.1667, 0.2655], ["H", 0.3333, 0.5, 0.2655], ["H", 0.5, 0.8333, 0.2655], ["H", 0.5, 0.3333, 0.2655], ["H", 0.6667, 0.6667, 0.2655], ["H", 0.8333, 0.0, 0.2655], ["H", 0.6667, 0.1667, 0.2655], ["H", 0.8333, 0.5, 0.2655], ["H", 0.0, 0.8333, 0.2655], ["H", 0.0, 0.3333, 0.2655], ["O", 0.93, 0.9945, 0.7801], ["O", 0.5569, 0.9167, 0.7194], ["Be", 0.7774, 0.9514, 0.7925], ["O", 0.6857, 0.1889, 0.7028], ["O", 0.5967, 0.3423, 0.8534], ["O", 0.8293, 0.1789, 0.6537], ["Be", 0.4908, 0.2053, 0.7633], ["Be", 0.9895, 0.2592, 0.67], ["Be", 0.615, 0.8572, 0.9052], ["O", 0.5502, 0.5172, 0.9608], ["O", 0.7804, 0.6694, 0.8661], ["O", 0.6259, 0.8755, 0.7766], ["O", 0.6762, 0.1586, 0.8287], ["Be", 0.536, 0.4144, 0.8842], ["Be", 0.3028, 0.7067, 0.8986], ["O", 0.8361, 0.7172, 0.9633], ["Ca", 0.4963, 0.3439, 0.6903], ["Be", 0.6752, 0.0603, 0.947], ["O", 0.6937, 0.3567, 0.9617], ["Be", 0.7089, 0.3118, 0.8372], ["O", 0.3877, 0.2598, 0.8871], ["O", 0.035, 0.8666, 0.9153], ["Be", 0.2123, 0.2088, 0.8772], ["O", 0.1427, 0.0762, 0.8539], ["O", 0.1373, 0.8308, 0.9633], ["Be", 0.247, 0.2648, 0.7339], ["O", 0.8817, 0.1567, 0.8716], ["O", 0.4525, 0.774, 0.9169], ["Be", 0.6753, 0.1882, 0.6679], ["O", 0.6986, 0.5034, 0.7302], ["Be", 0.5441, 0.065, 0.717], ["O", 0.1576, 0.9257, 0.7391], ["O", 0.3854, 0.0468, 0.8552], ["Ca", 0.2928, 0.4374, 0.9112], ["Ca", 0.9555, 0.6519, 0.8419], ["O", 0.002, 0.4918, 0.9639], ["Be", 0.9351, 0.6298, 0.6733], ["O", 0.1538, 0.527, 0.8148], ["Be", 0.8362, 0.2471, 0.7206], ["O", 0.8122, 0.1858, 0.9639], ["Be", 0.9331, 0.8483, 0.775], ["O", 0.0193, 0.5609, 0.656], ["Be", 0.1462, 0.1722, 0.9475], ["O", 0.6577, 0.4713, 0.91], ["Be", 0.1575, 0.5787, 0.9484], ["O", 0.5906, 0.3453, 0.7804], ["Be", 0.1993, 0.6783, 0.6717], ["O", 0.2415, 0.8229, 0.8963], ["O", 0.3905, 0.0439, 0.7032], ["Be", 0.8159, 0.1775, 0.9006], ["Be", 0.2525, 0.6423, 0.7927], ["O", 0.7079, 0.7689, 0.915], ["O", 0.7739, 0.9737, 0.8259], ["O", 0.3193, 0.6646, 0.653], ["O", 0.1183, 0.2403, 0.7564], ["O", 0.1862, 0.339, 0.8614], ["Be", 0.4583, 0.2053, 0.8641], ["O", 0.173, 0.8375, 0.839], ["Ca", 0.2797, 0.0395, 0.9206], ["Be", 0.851, 0.5113, 0.7262], ["Be", 0.1686, 0.1514, 0.6701], ["O", 0.6778, 0.7132, 0.7013], ["Be", 0.6923, 0.719, 0.9478], ["O", 0.1438, 0.3039, 0.6555], ["O", 0.9836, 0.7723, 0.7962], ["O", 0.3206, 0.1509, 0.6542], ["Be", 0.6433, 0.9786, 0.7499], ["O", 0.3219, 0.6501, 0.8656], ["Be", 0.526, 0.7071, 0.786], ["Be", 0.6325, 0.4441, 0.9437], ["Be", 0.6592, 0.6886, 0.8837], ["O", 0.7024, 0.0302, 0.9152], ["Be", 0.6172, 0.4728, 0.7607], ["Be", 0.6514, 0.8389, 0.8381], ["Be", 0.23, 0.0386, 0.7662], ["Ca", 0.6108, 0.5245, 0.8242], ["O", 0.6671, 0.3246, 0.655], ["O", 0.8755, 0.7895, 0.743], ["Be", 0.3589, 0.0085, 0.6684], ["O", 0.6217, 0.8037, 0.9654], ["O", 0.9676, 0.2533, 0.7026], ["Be", 0.9996, 0.4792, 0.8974], ["Ca", 0.4483, 0.673, 0.6934], ["Be", 0.2788, 0.8867, 0.8649], ["Be", 0.0075, 0.7949, 0.7282], ["Be", 0.8555, 0.3469, 0.9478], ["Be", 0.1941, 0.5177, 0.8502], ["Be", 0.4678, 0.6595, 0.8586], ["O", 0.953, 0.258, 0.8201], ["O", 0.5189, 0.9799, 0.9628], ["O", 0.0178, 0.0095, 0.963], ["O", 0.3577, 0.4379, 0.727], ["Be", 0.6845, 0.6813, 0.6675], ["O", 0.5048, 0.5414, 0.874], ["Ca", 0.7748, 0.2778, 0.7809], ["O", 0.5345, 0.0857, 0.7585], ["O", 0.1644, 0.5589, 0.915], ["O", 0.953, 0.6037, 0.8959], ["O", 0.2575, 0.7874, 0.7874], ["Be", 0.9589, 0.1208, 0.7574], ["Ca", 0.1202, 0.1934, 0.8115], ["O", 0.8112, 0.1136, 0.7476], ["Be", 0.4662, 0.7994, 0.9506], ["O", 0.3444, 0.1807, 0.7495], ["Ca", 0.4663, 0.9808, 0.8098], ["Be", 0.7994, 0.5839, 0.8939], ["O", 0.3128, 0.6729, 0.9654], ["Ca", 0.9308, 0.9704, 0.8891], ["O", 0.5295, 0.5268, 0.6561], ["O", 0.3584, 0.624, 0.7697], ["Ca", 0.7856, 0.9758, 0.6936], ["O", 0.6717, 0.82, 0.6536], ["O", 0.0155, 0.0235, 0.657], ["Ca", 0.3201, 0.83, 0.7385], ["O", 0.1653, 0.3203, 0.9621], ["Be", 0.9871, 0.4201, 0.8256], ["O", 0.2401, 0.0275, 0.7998], ["Be", 0.2719, 0.0709, 0.7189], ["Be", 0.8097, 0.1319, 0.8373], ["O", 0.8903, 0.4021, 0.7382], ["O", 0.309, 0.1721, 0.9616], ["Be", 0.2217, 0.01, 0.8368], ["O", 0.5145, 0.0359, 0.6539], ["O", 0.1447, 0.1731, 0.9118], ["O", 0.2164, 0.1685, 0.7035], ["O", 0.2291, 0.6558, 0.705], ["O", 0.8272, 0.6649, 0.6553], ["Ca", 0.126, 0.4445, 0.731], ["Be", 0.0037, 0.8516, 0.9499], ["Be", 0.7452, 0.671, 0.7258], ["O", 0.534, 0.6981, 0.8221], ["O", 0.9564, 0.6566, 0.7075], ["O", 0.5649, 0.5787, 0.7716], ["Be", 0.0199, 0.2937, 0.86], ["O", 0.6141, 0.8119, 0.8706], ["O", 0.8754, 0.332, 0.9139], ["Be", 0.0749, 0.7563, 0.9046], ["Be", 0.1507, 0.8363, 0.8025], ["Be", 0.4162, 0.5295, 0.7554], ["O", 0.0285, 0.4494, 0.8626], ["O", 0.2157, 0.8493, 0.6563], ["O", 0.8437, 0.4356, 0.8207]]}, "structure_after_r2scan": {"lattice_angstrom": [[9.228, 5.328, 0.0], [-9.228, 5.328, 0.0], [0.0, 0.0, 44.333]], "sites_fractional": [["Si", 0.0044, 0.5096, 0.6181], ["Si", 0.1771, 0.8407, 0.6191], ["Si", 0.0036, 0.0049, 0.6196], ["Si", 0.1638, 0.3341, 0.6187], ["Si", 0.3332, 0.6678, 0.6172], ["Si", 0.3329, 0.17, 0.6172], ["Si", 0.5046, 0.5038, 0.6188], ["Si", 0.6688, 0.8329, 0.6176], ["Si", 0.5041, 0.0048, 0.6166], ["Si", 0.6671, 0.3328, 0.6187], ["Si", 0.8362, 0.6682, 0.6175], ["Si", 0.8331, 0.1696, 0.6162], ["C", 0.1694, 0.6716, 0.6033], ["C", 0.3374, 0.0053, 0.6032], ["C", 0.1665, 0.1695, 0.6036], ["C", 0.3349, 0.5002, 0.6049], ["C", 0.5021, 0.8351, 0.6043], ["C", 0.5023, 0.3363, 0.6046], ["C", 0.67, 0.668, 0.6032], ["C", 0.8356, 0.002, 0.6045], ["C", 0.6685, 0.1694, 0.6026], ["C", 0.8343, 0.501, 0.6045], ["C", 0.0047, 0.8368, 0.6057], ["C", 0.0008, 0.3394, 0.6042], ["Si", 0.1668, 0.6676, 0.5612], ["Si", 0.3337, 0.0006, 0.5611], ["Si", 0.1663, 0.167, 0.5614], ["Si", 0.3335, 0.4992, 0.5618], ["Si", 0.5004, 0.8336, 0.5614], ["Si", 0.5003, 0.3339, 0.5617], ["Si", 0.6671, 0.6665, 0.5611], ["Si", 0.834, 0.0001, 0.5616], ["Si", 0.6667, 0.1672, 0.5608], ["Si", 0.8333, 0.4997, 0.5615], ["Si", 0.0012, 0.8342, 0.5621], ["Si", 0.0003, 0.3349, 0.5614], ["C", 0.1667, 0.5, 0.5473], ["C", 0.3333, 0.8333, 0.5473], ["C", 0.1667, 1.0, 0.5473], ["C", 0.3333, 0.3333, 0.5473], ["C", 0.5, 0.6667, 0.5473], ["C", 0.5, 0.1667, 0.5473], ["C", 0.6667, 0.5, 0.5473], ["C", 0.8333, 0.8333, 0.5473], ["C", 0.6667, 1.0, 0.5473], ["C", 0.8333, 0.3333, 0.5473], ["C", 0.0, 0.6667, 0.5473], ["C", 0.0, 0.1667, 0.5473], ["Si", 0.1667, 0.5, 0.5046], ["Si", 0.3333, 0.8333, 0.5046], ["Si", 0.1667, 1.0, 0.5046], ["Si", 0.3333, 0.3333, 0.5046], ["Si", 0.5, 0.6667, 0.5046], ["Si", 0.5, 0.1667, 0.5046], ["Si", 0.6667, 0.5, 0.5046], ["Si", 0.8333, 0.8333, 0.5046], ["Si", 0.6667, 1.0, 0.5046], ["Si", 0.8333, 0.3333, 0.5046], ["Si", 0.0, 0.6667, 0.5046], ["Si", 0.0, 0.1667, 0.5046], ["C", 0.1667, 0.6667, 0.4903], ["C", 0.3333, 0.0, 0.4903], ["C", 0.1667, 0.1667, 0.4903], ["C", 0.3333, 0.5, 0.4903], ["C", 0.5, 0.8333, 0.4903], ["C", 0.5, 0.3333, 0.4903], ["C", 0.6667, 0.6667, 0.4903], ["C", 0.8333, 0.0, 0.4903], ["C", 0.6667, 0.1667, 0.4903], ["C", 0.8333, 0.5, 0.4903], ["C", 0.0, 0.8333, 0.4903], ["C", 0.0, 0.3333, 0.4903], ["Si", 0.1667, 0.6667, 0.4477], ["Si", 0.3333, 0.0, 0.4477], ["Si", 0.1667, 0.1667, 0.4477], ["Si", 0.3333, 0.5, 0.4477], ["Si", 0.5, 0.8333, 0.4477], ["Si", 0.5, 0.3333, 0.4477], ["Si", 0.6667, 0.6667, 0.4477], ["Si", 0.8333, 0.0, 0.4477], ["Si", 0.6667, 0.1667, 0.4477], ["Si", 0.8333, 0.5, 0.4477], ["Si", 0.0, 0.8333, 0.4477], ["Si", 0.0, 0.3333, 0.4477], ["C", 1.0, 0.5, 0.4337], ["C", 0.1667, 0.8333, 0.4337], ["C", 0.0, 0.0, 0.4337], ["C", 0.1667, 0.3333, 0.4337], ["C", 0.3333, 0.6667, 0.4337], ["C", 0.3333, 0.1667, 0.4337], ["C", 0.5, 0.5, 0.4337], ["C", 0.6667, 0.8333, 0.4337], ["C", 0.5, 1.0, 0.4337], ["C", 0.6667, 0.3333, 0.4337], ["C", 0.8333, 0.6667, 0.4337], ["C", 0.8333, 0.1667, 0.4337], ["Si", 1.0, 0.5, 0.391], ["Si", 0.1667, 0.8333, 0.391], ["Si", 0.0, 0.0, 0.391], ["Si", 0.1667, 0.3333, 0.391], ["Si", 0.3333, 0.6667, 0.391], ["Si", 0.3333, 0.1667, 0.391], ["Si", 0.5, 0.5, 0.391], ["Si", 0.6667, 0.8333, 0.391], ["Si", 0.5, 1.0, 0.391], ["Si", 0.6667, 0.3333, 0.391], ["Si", 0.8333, 0.6667, 0.391], ["Si", 0.8333, 0.1667, 0.391], ["C", 0.1667, 0.6667, 0.3767], ["C", 0.3333, 0.0, 0.3767], ["C", 0.1667, 0.1667, 0.3767], ["C", 0.3333, 0.5, 0.3767], ["C", 0.5, 0.8333, 0.3767], ["C", 0.5, 0.3333, 0.3767], ["C", 0.6667, 0.6667, 0.3767], ["C", 0.8333, 0.0, 0.3767], ["C", 0.6667, 0.1667, 0.3767], ["C", 0.8333, 0.5, 0.3767], ["C", 0.0, 0.8333, 0.3767], ["C", 0.0, 0.3333, 0.3767], ["H", 0.1667, 0.6667, 0.3526], ["H", 0.3333, 0.0, 0.3526], ["H", 0.1667, 0.1667, 0.3526], ["H", 0.3333, 0.5, 0.3526], ["H", 0.5, 0.8333, 0.3526], ["H", 0.5, 0.3333, 0.3526], ["H", 0.6667, 0.6667, 0.3526], ["H", 0.8333, 0.0, 0.3526], ["H", 0.6667, 0.1667, 0.3526], ["H", 0.8333, 0.5, 0.3526], ["H", 0.0, 0.8333, 0.3526], ["H", 0.0, 0.3333, 0.3526], ["Si", 0.9972, 0.4959, 0.0011], ["Si", 0.1609, 0.8301, 0.9999], ["Si", 0.9994, 0.998, 0.0004], ["Si", 0.1651, 0.3268, 0.9985], ["Si", 0.3257, 0.6613, 0.0024], ["Si", 0.3276, 0.1634, 0.9983], ["Si", 0.507, 0.4986, 0.9983], ["Si", 0.6562, 0.8243, 0.0017], ["Si", 0.4995, 0.9941, 0.9999], ["Si", 0.6679, 0.3323, 0.9995], ["Si", 0.8332, 0.6722, 0.0007], ["Si", 0.8296, 0.1654, 0.0009], ["C", 0.1611, 0.6633, 0.015], ["C", 0.3327, 0.9975, 0.0124], ["C", 0.1645, 0.164, 0.0148], ["C", 0.3345, 0.496, 0.0124], ["C", 0.4937, 0.8285, 0.0157], ["C", 0.4986, 0.3293, 0.0126], ["C", 0.6647, 0.6637, 0.0153], ["C", 0.8284, 0.9959, 0.0129], ["C", 0.6631, 0.1643, 0.0144], ["C", 0.8323, 0.5011, 0.0136], ["C", 0.9987, 0.8333, 0.0155], ["C", 0.9992, 0.3298, 0.0142], ["Si", 0.1652, 0.6662, 0.0572], ["Si", 0.3334, 0.9998, 0.056], ["Si", 0.1664, 0.1662, 0.0567], ["Si", 0.334, 0.4987, 0.0561], ["Si", 0.4987, 0.8326, 0.0575], ["Si", 0.4995, 0.3325, 0.056], ["Si", 0.6661, 0.6658, 0.0572], ["Si", 0.8327, 0.9993, 0.0564], ["Si", 0.6653, 0.1663, 0.0568], ["Si", 0.8332, 0.5006, 0.0566], ["Si", 0.9999, 0.8334, 0.0572], ["Si", 0.0001, 0.3324, 0.0567], ["C", 0.1667, 0.5, 0.0709], ["C", 0.3333, 0.8333, 0.0709], ["C", 0.1667, 1.0, 0.0709], ["C", 0.3333, 0.3333, 0.0709], ["C", 0.5, 0.6667, 0.0709], ["C", 0.5, 0.1667, 0.0709], ["C", 0.6667, 0.5, 0.0709], ["C", 0.8333, 0.8333, 0.0709], ["C", 0.6667, 1.0, 0.0709], ["C", 0.8333, 0.3333, 0.0709], ["C", 0.0, 0.6667, 0.0709], ["C", 0.0, 0.1667, 0.0709], ["Si", 0.1667, 0.5, 0.1136], ["Si", 0.3333, 0.8333, 0.1136], ["Si", 0.1667, 1.0, 0.1136], ["Si", 0.3333, 0.3333, 0.1136], ["Si", 0.5, 0.6667, 0.1136], ["Si", 0.5, 0.1667, 0.1136], ["Si", 0.6667, 0.5, 0.1136], ["Si", 0.8333, 0.8333, 0.1136], ["Si", 0.6667, 1.0, 0.1136], ["Si", 0.8333, 0.3333, 0.1136], ["Si", 0.0, 0.6667, 0.1136], ["Si", 0.0, 0.1667, 0.1136], ["C", 0.1667, 0.6667, 0.1278], ["C", 0.3333, 0.0, 0.1278], ["C", 0.1667, 0.1667, 0.1278], ["C", 0.3333, 0.5, 0.1278], ["C", 0.5, 0.8333, 0.1278], ["C", 0.5, 0.3333, 0.1278], ["C", 0.6667, 0.6667, 0.1278], ["C", 0.8333, 0.0, 0.1278], ["C", 0.6667, 0.1667, 0.1278], ["C", 0.8333, 0.5, 0.1278], ["C", 0.0, 0.8333, 0.1278], ["C", 0.0, 0.3333, 0.1278], ["Si", 0.1667, 0.6667, 0.1704], ["Si", 0.3333, 0.0, 0.1704], ["Si", 0.1667, 0.1667, 0.1704], ["Si", 0.3333, 0.5, 0.1704], ["Si", 0.5, 0.8333, 0.1704], ["Si", 0.5, 0.3333, 0.1704], ["Si", 0.6667, 0.6667, 0.1704], ["Si", 0.8333, 0.0, 0.1704], ["Si", 0.6667, 0.1667, 0.1704], ["Si", 0.8333, 0.5, 0.1704], ["Si", 0.0, 0.8333, 0.1704], ["Si", 0.0, 0.3333, 0.1704], ["C", 1.0, 0.5, 0.1845], ["C", 0.1667, 0.8333, 0.1845], ["C", 0.0, 0.0, 0.1845], ["C", 0.1667, 0.3333, 0.1845], ["C", 0.3333, 0.6667, 0.1845], ["C", 0.3333, 0.1667, 0.1845], ["C", 0.5, 0.5, 0.1845], ["C", 0.6667, 0.8333, 0.1845], ["C", 0.5, 1.0, 0.1845], ["C", 0.6667, 0.3333, 0.1845], ["C", 0.8333, 0.6667, 0.1845], ["C", 0.8333, 0.1667, 0.1845], ["Si", 1.0, 0.5, 0.2272], ["Si", 0.1667, 0.8333, 0.2272], ["Si", 0.0, 0.0, 0.2272], ["Si", 0.1667, 0.3333, 0.2272], ["Si", 0.3333, 0.6667, 0.2272], ["Si", 0.3333, 0.1667, 0.2272], ["Si", 0.5, 0.5, 0.2272], ["Si", 0.6667, 0.8333, 0.2272], ["Si", 0.5, 1.0, 0.2272], ["Si", 0.6667, 0.3333, 0.2272], ["Si", 0.8333, 0.6667, 0.2272], ["Si", 0.8333, 0.1667, 0.2272], ["C", 0.1667, 0.6667, 0.2414], ["C", 0.3333, 0.0, 0.2414], ["C", 0.1667, 0.1667, 0.2414], ["C", 0.3333, 0.5, 0.2414], ["C", 0.5, 0.8333, 0.2414], ["C", 0.5, 0.3333, 0.2414], ["C", 0.6667, 0.6667, 0.2414], ["C", 0.8333, 0.0, 0.2414], ["C", 0.6667, 0.1667, 0.2414], ["C", 0.8333, 0.5, 0.2414], ["C", 0.0, 0.8333, 0.2414], ["C", 0.0, 0.3333, 0.2414], ["H", 0.1667, 0.6667, 0.2655], ["H", 0.3333, 0.0, 0.2655], ["H", 0.1667, 0.1667, 0.2655], ["H", 0.3333, 0.5, 0.2655], ["H", 0.5, 0.8333, 0.2655], ["H", 0.5, 0.3333, 0.2655], ["H", 0.6667, 0.6667, 0.2655], ["H", 0.8333, 0.0, 0.2655], ["H", 0.6667, 0.1667, 0.2655], ["H", 0.8333, 0.5, 0.2655], ["H", 0.0, 0.8333, 0.2655], ["H", 0.0, 0.3333, 0.2655], ["O", 0.9176, 0.9606, 0.781], ["O", 0.5526, 0.8907, 0.7196], ["Be", 0.7662, 0.9223, 0.793], ["O", 0.6798, 0.1652, 0.703], ["O", 0.5832, 0.3102, 0.8537], ["O", 0.8253, 0.174, 0.6536], ["Be", 0.4897, 0.1774, 0.7634], ["Be", 0.9836, 0.247, 0.6699], ["Be", 0.6099, 0.8346, 0.9056], ["O", 0.5534, 0.5112, 0.9613], ["O", 0.7636, 0.6369, 0.866], ["O", 0.6143, 0.8474, 0.7774], ["O", 0.6709, 0.1321, 0.829], ["Be", 0.5228, 0.3816, 0.8849], ["Be", 0.2974, 0.6881, 0.8997], ["O", 0.8335, 0.7065, 0.964], ["Ca", 0.4893, 0.3315, 0.6891], ["Be", 0.6754, 0.0451, 0.9473], ["O", 0.6907, 0.3453, 0.9621], ["Be", 0.6983, 0.2831, 0.8378], ["O", 0.3785, 0.2232, 0.8882], ["O", 0.0219, 0.8387, 0.9161], ["Be", 0.2017, 0.167, 0.8781], ["O", 0.1289, 0.0264, 0.8564], ["O", 0.1374, 0.8248, 0.9638], ["Be", 0.2436, 0.229, 0.7354], ["O", 0.8796, 0.1362, 0.8715], ["O", 0.4484, 0.7604, 0.9169], ["Be", 0.6739, 0.1771, 0.668], ["O", 0.6946, 0.4795, 0.7302], ["Be", 0.5404, 0.0377, 0.7171], ["O", 0.1528, 0.8951, 0.7399], ["O", 0.3794, 0.0133, 0.8546], ["Ca", 0.2733, 0.4006, 0.909], ["Ca", 0.9414, 0.6319, 0.8406], ["O", 1.0, 0.481, 0.9637], ["Be", 0.9351, 0.617, 0.673], ["O", 0.1386, 0.5164, 0.8143], ["Be", 0.8299, 0.2227, 0.7208], ["O", 0.811, 0.1739, 0.964], ["Be", 0.9248, 0.8181, 0.7752], ["O", 0.0185, 0.5451, 0.6561], ["Be", 0.1446, 0.1564, 0.9486], ["O", 0.6476, 0.4445, 0.9101], ["Be", 0.1562, 0.5603, 0.9485], ["O", 0.5869, 0.3183, 0.7805], ["Be", 0.1804, 0.6137, 0.673], ["O", 0.2306, 0.7983, 0.8971], ["O", 0.3839, 0.0076, 0.7039], ["Be", 0.8146, 0.1577, 0.9005], ["Be", 0.2454, 0.6195, 0.7914], ["O", 0.6972, 0.7419, 0.9156], ["O", 0.7674, 0.9477, 0.8265], ["O", 0.3185, 0.6614, 0.6535], ["O", 0.1129, 0.203, 0.7575], ["O", 0.1777, 0.2873, 0.8612], ["Be", 0.4487, 0.1701, 0.8649], ["O", 0.1695, 0.7998, 0.8385], ["Ca", 0.2697, 0.01, 0.9235], ["Be", 0.8464, 0.4856, 0.7259], ["Be", 0.1699, 0.1165, 0.6715], ["O", 0.6768, 0.6937, 0.7013], ["Be", 0.6818, 0.6965, 0.9489], ["O", 0.136, 0.3205, 0.6552], ["O", 0.9804, 0.7442, 0.7956], ["O", 0.3199, 0.1672, 0.6541], ["Be", 0.6348, 0.954, 0.7507], ["O", 0.3179, 0.6405, 0.8649], ["Be", 0.5173, 0.6782, 0.7865], ["Be", 0.6265, 0.4278, 0.9441], ["Be", 0.6463, 0.6581, 0.8847], ["O", 0.7038, 0.01, 0.9157], ["Be", 0.6128, 0.4463, 0.7608], ["Be", 0.6464, 0.8113, 0.8388], ["Be", 0.225, 0.0082, 0.767], ["Ca", 0.5898, 0.4884, 0.8247], ["O", 0.6631, 0.3146, 0.6556], ["O", 0.8704, 0.7625, 0.7431], ["Be", 0.36, 0.9663, 0.6699], ["O", 0.6182, 0.793, 0.9654], ["O", 0.9579, 0.2219, 0.7028], ["Be", 0.9961, 0.4575, 0.8972], ["Ca", 0.4508, 0.6556, 0.6923], ["Be", 0.2743, 0.8527, 0.865], ["Be", 0.0023, 0.7687, 0.7286], ["Be", 0.8544, 0.3321, 0.9477], ["Be", 0.1824, 0.5335, 0.8481], ["Be", 0.4588, 0.6347, 0.8589], ["O", 0.9501, 0.2346, 0.8198], ["O", 0.5182, 0.9722, 0.9626], ["O", 0.015, 0.9974, 0.9633], ["O", 0.3534, 0.4022, 0.7282], ["Be", 0.6856, 0.6709, 0.6671], ["O", 0.4886, 0.5109, 0.875], ["Ca", 0.7735, 0.2549, 0.7815], ["O", 0.5353, 0.0592, 0.7589], ["O", 0.1616, 0.5381, 0.9151], ["O", 0.9454, 0.5788, 0.8944], ["O", 0.2582, 0.7669, 0.7859], ["Be", 0.9515, 0.0884, 0.7585], ["Ca", 0.1005, 0.1419, 0.8144], ["O", 0.806, 0.0866, 0.7486], ["Be", 0.463, 0.7866, 0.9507], ["O", 0.3415, 0.1478, 0.7501], ["Ca", 0.4644, 0.9539, 0.8096], ["Be", 0.7888, 0.5537, 0.8933], ["O", 0.3094, 0.6632, 0.9653], ["Ca", 0.9203, 0.948, 0.8923], ["O", 0.5286, 0.5211, 0.656], ["O", 0.349, 0.5905, 0.7704], ["Ca", 0.7873, 0.963, 0.6939], ["O", 0.6715, 0.8118, 0.6542], ["O", 0.015, 0.0214, 0.6567], ["Ca", 0.3104, 0.7961, 0.737], ["O", 0.1627, 0.3091, 0.9618], ["Be", 0.9783, 0.3936, 0.8263], ["O", 0.2308, 0.9978, 0.8009], ["Be", 0.2679, 0.038, 0.7195], ["Be", 0.8055, 0.108, 0.8376], ["O", 0.8861, 0.3767, 0.7382], ["O", 0.3071, 0.1633, 0.9618], ["Be", 0.2153, 0.9725, 0.8379], ["O", 0.5131, 0.0231, 0.6539], ["O", 0.1361, 0.1454, 0.913], ["O", 0.2075, 0.1319, 0.7049], ["O", 0.2193, 0.6096, 0.7058], ["O", 0.8299, 0.6585, 0.6553], ["Ca", 0.12, 0.4036, 0.732], ["Be", 0.9964, 0.834, 0.9507], ["Be", 0.7409, 0.6465, 0.7255], ["O", 0.5269, 0.6702, 0.8227], ["O", 0.9531, 0.6324, 0.7075], ["O", 0.5577, 0.5497, 0.7725], ["Be", 0.0244, 0.27, 0.8596], ["O", 0.6064, 0.7842, 0.8711], ["O", 0.8721, 0.3122, 0.9137], ["Be", 0.0637, 0.732, 0.9042], ["Be", 0.1473, 0.8064, 0.8021], ["Be", 0.4093, 0.498, 0.756], ["O", 0.0334, 0.426, 0.8631], ["O", 0.2093, 0.8552, 0.6557], ["O", 0.8355, 0.408, 0.8227]]}, "definitions": "The barrier for holes is the channel's valence edge less the insulator's, and that for electrons is the insulator's conduction edge less the channel's. By our own rule, the glass's valence edge passes over one filled level for every 20 anions, which in oxides usually puts it 0.2 to 0.7 eV under the highest, and with nitrogen can put it further. Its conduction edge passes over up to as many empty levels that are spread over fewer than ten atoms.", "run_times": ["r²SCAN and HSE06 on the channel's crystal (8 atoms): 8 s on 16 vCPUs (Intel Xeon).", "melt, quench and vibrations of the glass with PET-MAD, 6 runs (140 atoms): 3,259 to 3,613 s each on 4 vCPUs (AMD EPYC).", "r²SCAN relaxation of the glass in the DFT code, 6 runs (140 atoms): 120 to 426 s each on 16 vCPUs (AMD EPYC, Intel Xeon).", "levels of the glass in the DFT code, once with HSE06 and twice with dielectric-dependent PBE0, 6 runs (140 atoms): 151 to 317 s each on 16 vCPUs (AMD EPYC, Intel Xeon).", "melt and quench of the insulator on the channel with PET-MAD, 10 runs (310 atoms): 1,096 to 2,112 s each on 16 vCPUs (AMD EPYC, Intel Xeon).", "r²SCAN relaxation of the stack in the DFT code, 10 runs (406 atoms): 136 to 424 s each on 16 vCPUs (AMD EPYC, Intel Xeon)."]}